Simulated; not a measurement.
{"formula": "TbTmS2Br2", "space_group": "Pmm2", "property": "band gap", "method": {"name": "HSE06, without phonons or spin–orbit coupling", "program": "our DFT code", "known_error": "In our tests on six semiconductors with 4f electrons in the core, HSE06's gap was narrower than the measured one, mostly an edge of absorption, by 0.35 eV on average and by up to 0.6."}, "notes": ["Real 4f levels can lie within the gap, and absorb light below it.", "The remaining notes are on the crystal's structure and ground state.", "Tb and Tm are calculated as trivalent, with their 4f electrons held in the core, so those moments and levels are left out. Their PAW files are pslibrary's, regenerated with an added f projector that was set by agreement with VASP.", "Tm's empty 4f level may really lie below the conduction band, and narrow the gap."], "caution": "The crystal's structure or ground state is in some doubt; see the notes after the results.", "values": {"band_gap_eV": 3.75, "gap_type": "direct", "valence_top_at": "Γ", "conduction_bottom_at": "Γ", "least_direct_gap_eV": 3.75}, "structure": {"cell": {"a": 4.022, "b": 5.329, "c": 8.005}, "sites": [["Tb", "1a", 0, 0, 0], ["Tm", "1d", 0.5, 0.5, 0.2807], ["S", "1b", 0, 0.5, 0.0561], ["S", "1c", 0.5, 0, 0.2339], ["Br", "1b", 0, 0.5, 0.5183], ["Br", "1c", 0.5, 0, 0.7549]], "relaxed_in": "r²SCAN+rVV10", "starting_structure": "a calculated one from the Open Quantum Materials Database"}, "ground_state": {"method": "r²SCAN+rVV10", "program": "our DFT code", "energy_above_hull_meV_per_atom": 11, "band_gap_eV": 3.14, "magnetic_order_without_4f_moments": "none"}, "notes_on_the_results": {"notes": ["The remaining notes are on the crystal's structure and ground state.", "The crystal's relaxation moved far from the starting structure."]}, "run_times": {"this_property": ["Our DFT code, HSE06 single point with band energies (6 atoms, 32 k-points, bands at 1 k-point): 22 s on 16 vCPUs (Intel Xeon)."]}}